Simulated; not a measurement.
{"formula": "FeNi3", "space_group": "Pm-3m", "property": "the elastic constants, and the bulk, shear and Young's moduli", "method": {"name": "small strains, starting from the crystal as relaxed in AM05", "program": "VASP 6.6.1", "run_in": "AM05", "as_run": ["VASP strained the relaxed crystal, in AM05."], "in_general": "The cell is strained slightly along each independent direction, its atoms are relaxed, and the elastic constants are read from the stresses, in the ground state's own method and magnetic order. The moduli are Hill's means for a dense polycrystal at 0 K. They say how a perfect crystal gives at first, and nothing of when it yields or breaks. Our DFT code, VASP or ABINIT gives the forces and stresses, and our own scripts fit the constants to them. Outside our DFT code they also relax the atoms, and they correct VASP's stress for its cutoff."}, "notes": ["VASP strained the relaxed crystal, in AM05."], "values": {"bulk_modulus_in_GPa": 225, "shear_modulus_in_GPa": 112, "Young's_modulus_in_GPa": 288}, "structure": {"cell": {"a": 3.486}, "sites": [["Fe", "1a", 0, 0, 0], ["Ni", "3c", 0, 0.5, 0.5]], "relaxed_in": "AM05", "starting_structure": "a measured one from the Crystallography Open Database"}, "notes_on_the_results": {"notes": ["Elastic constants in GPa (atoms relaxed under strains of about 2%): C₁₁ = 318, C₁₂ = 179, C₄₄ = 154.", "A polycrystal, by Hill's mean: bulk modulus 225 GPa, shear modulus 112 GPa, Young's modulus 288 GPa, Poisson's ratio 0.29."]}, "run_times": {"this_calculation": ["The learned potential PET-OMat, finite-difference Hessian to precondition DFT's relaxation, 3 runs (4 atoms): 1 s each on 4 vCPUs (AMD EPYC), summing to 3 s.", "VASP, AM05 relaxation in a fixed cell for the elastic constants, 3 runs (4 atoms, 21×21×21 k-mesh, spin-polarised, 1 step): 2.4 to 29 min each on 16 vCPUs, summing to 48 min.", "Together these used 13 vCPU-hours."]}}